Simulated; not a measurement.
{"formula": "HgSnGeO5", "space_group": "C2/c", "property": "band gap", "method": {"name": "HSE06, without phonons or spin–orbit coupling, but for the values that name the coupling", "program": "dft", "known_error": "In our tests on 31 oxides and halides of Zn, Cd, Ga, In, Ge, Sn or Sb, HSE06's gap was nearly always narrower than the measured one, by 0.55 eV on average."}, "notes": ["HSE06's band edges were sought on its k-mesh, at points where the ground state's bands lie at or near their edges, and where its own levels pointed to a narrower gap. So a place that symmetry doesn't fix is usually taken from those bands, and is only rough.", "The change that spin–orbit coupling makes to the gap is from HSE06 made self-consistent with it.", "Coordinates of k are in the reciprocal axes of the conventional cell."], "structure": {"cell": {"a": 7.115, "b": 8.881, "c": 7.522, "beta": 115.77}, "sites": [["Hg", "4e", 0, 0.3274, 0.25], ["Sn", "4a", 0, 0, 0], ["Ge", "4e", 0, 0.6762, 0.25], ["O", "4e", 0, 0.0856, 0.25], ["O", "8f", 0.0923, 0.2127, 0.6135], ["O", "8f", 0.185, 0.4538, 0.9059]], "relaxed_in": "r²SCAN", "starting_structure": "a calculated one from the Alexandria database"}, "values": {"band_gap_eV": 2.73, "gap_type": "indirect", "valence_top_at": "near k = (0.2, 1, 0)", "conduction_bottom_at": "Γ", "least_direct_gap_eV": 2.94, "least_direct_gap_at": "Γ", "band_gap_with_spin_orbit_eV": 2.68, "least_direct_gap_with_spin_orbit_eV": 2.89}, "ground_state": {"method": "r²SCAN", "program": "dft", "energy_above_hull_meV_per_atom": 14, "band_gap_eV": 1.7, "band_gap_with_spin_orbit_eV": 1.64, "magnetic_order": "none"}, "run_times": {"this_property": ["HSE06 single point with band energies, 2 runs (16 atoms): 15 s (3×3×3 k-mesh, bands at 2 k-points) and 21 s (45 k-points, bands at 6 k-points) on 16 vCPUs (Intel Xeon).", "HSE06+SOC single point with band energies (16 atoms, 3×3×3 k-mesh, bands at 2 k-points): 2.1 min on 16 vCPUs (Intel Xeon).", "Together these used 44 vCPU-minutes."]}}